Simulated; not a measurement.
{"formula": "Cs5IBr4", "space_group": "I4/mmm", "property": "refractive index and optical absorption", "method": {"name": "r²SCAN with spin–orbit coupling, by independent particles, with the shift that would give HSE06's gap without the coupling, and without excitons, local fields or phonons", "program": "dft", "known_error": "In our tests it missed 15 measured gaps of compounds of Tl, Pb or Bi by 0.4 eV on average, mostly too low, and eight refractive indices were 4% too high."}, "notes": ["Each transition is smeared by 0.1 eV, which limits how well an onset is placed.", "The onsets rest on HSE06's gap, which is too narrow in such halides, and leave out excitons, which lower a real edge and so take back part of that error. In our tests on five, that gap lay from 1.5 eV under the measured edge of absorption to 0.3 above it.", "The remaining notes are on the crystal's structure and ground state.", "The gap of a halide in r²SCAN+rVV10 is typically 25 to 35% too narrow, by our tests.", "With spin–orbit coupling a gap in r²SCAN+rVV10 is usually too narrow, so it needn't be nearer the real one than the gap without."], "values": {"refractive_index_at_long_wavelengths": 1.64, "electronic_permittivity": 2.68, "refractive_index_at_589_nm": 1.67, "birefringence_at_long_wavelengths": 0.0, "birefringence_at_589_nm": 0.0, "abbe_number": 33, "onset_of_direct_absorption_at_1_per_μm_eV": 5.06, "onset_above_band_gap_eV": 0.41, "onset_of_direct_absorption_at_10_per_μm_eV": 5.78, "direct_absorption_at_589_nm_per_μm": 0, "efficiency_of_an_ideal_solar_cell_0.5_μm_thick_by_direct_absorption_percent": 0.0}, "structure": {"cell": {"a": 5.186, "c": 36.552}, "sites": [["Cs", "2a", 0, 0, 0], ["Cs", "4e", 0, 0, 0.2], ["Cs", "4e", 0, 0, 0.3965], ["I", "2b", 0, 0, 0.5], ["Br", "4e", 0, 0, 0.1009], ["Br", "4e", 0, 0, 0.2985]], "relaxed_in": "r²SCAN+rVV10", "starting_structure": "a calculated one from the Alexandria database"}, "ground_state": {"method": "r²SCAN+rVV10", "program": "dft", "energy_above_hull_meV_per_atom": 51, "magnetic_order": "none"}, "notes_on_the_results": {"notes": ["Every transition is moved up by 0.47 eV, which without the coupling would make the least direct gap 4.97 eV, as in HSE06. The coupling narrows r²SCAN's least direct gap by 0.32 eV, to 4.18 eV, which the shift makes 4.65 eV. It narrows r²SCAN's band gap by 0.32 eV, and the same change turns the 4.97 eV in HSE06 into 4.65 eV.", "Direct absorption that is under 1 per μm, but can still matter in a thick piece, begins at the least direct gap of 4.65 eV.", "The polarisations' onsets lie close together: their spread, from where one reaches 1 per μm to where all do, is 0.03 eV.", "Up to 12 eV, the mean ε₂, smoothed by 0.1 eV, has peaks of 3.0 at 7.7 eV and 3.1 at 9.6 eV.", "Without the coupling, by the same functional and shift, absorption would reach 1 per μm at 5.30 eV, which is 0.33 eV above its band gap of 4.97 eV; the index at 589 nm would be 1.66; the Abbe number would be 33.8; a film's efficiency would be 0.0%."]}, "run_times": {"this_property": ["r²SCAN single point, 2 runs (10 atoms): 13 s (25 k-points) and 31 s (81 k-points) on 4 vCPUs (Intel Xeon).", "r²SCAN single point with band energies, 2 runs (10 atoms, 25 k-points): 20 s (bands at 3 k-points) and 42 s (bands at 29 k-points) on 4 vCPUs (Intel Xeon).", "HSE06 single point with band energies (10 atoms, 25 k-points, bands at 4 k-points): 24 s on 16 vCPUs (Intel Xeon).", "r²SCAN+SOC single point with band energies (10 atoms, 25 k-points, with a search for the band edges over many further k-points): 15 s on 16 vCPUs (Intel Xeon).", "r²SCAN+SOC single point with independent-particle optics (10 atoms, 25 k-points, 1,600-point k-mesh for the optics, 250 bands): 9.3 min on 16 vCPUs (Intel Xeon).", "r²SCAN single point with independent-particle optics (10 atoms, 25 k-points, 1,600-point k-mesh for the optics, 125 bands): 79 s on 16 vCPUs (Intel Xeon).", "r²SCAN single point with independent-particle optics (10 atoms, 49 k-points, 125 bands, k·p interpolation between the k-points): 2.9 min on 4 vCPUs (Intel Xeon).", "Together these used 3.3 vCPU-hours."]}}